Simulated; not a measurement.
{"material": "amorphous SiO₂/largely crystalline HfO₂ with an oxide layer of 50% Al and 50% Sc", "family": "dipole layers between amorphous silica and largely crystalline hafnia", "design": {"dopant": "Sc", "codopant": "Al", "share": 50}, "added_cations_1e14_per_cm2": {"Al": 3.63, "Sc": 3.63}, "method": "Learned potentials made this structure. NEP89 quenched the two films, and PET-MAD relaxed them, and then, with every mass set to 25 u, melted the middle of the stack at 5000 K, held it at 3200 K for 4.5 ps, cooled it to 1400 K in 9 ps and then to 100 K, and relaxed it. r²SCAN at 500 eV (PAW, Γ point, dipole correction) then relaxed it for up to 12 steps, towards 0.12 eV/Å. Atoms tagged 0 stayed where the potentials put them, and those tagged 2 moved as one body. The undoped stacks' and crystalline oxides' values were calculated beforehand in the DFT code, with the same PAW files. A threshold shift is the vacuum step of a blank, which is the same stack with a layer of HfO₂, less this stack's.", "check_against_measurements": "This method missed its check: for six elements, differences between mean shifts were 0.32 V off, where 0.25 was allowed and predicting no change gives 0.44. That supports a large change's direction, and not its size. The other quantities are unchecked. Measured with Al alone, in other stacks: +40 mV for each 10¹⁴/cm² (Suarez-Segovia et al., IEEE Electron Device Letters), and +0.12 V for 0.56 nm of its oxide (Zheng et al., IEEE Transactions on Electron Devices, 2022). Measured with Sc alone, in other stacks: −0.05 V for a whole film of its oxide, with fixed charge taken out (Adachi et al., ECS Transactions 11(4), 157, 2007).", "limits": "There is no silicon channel, gate metal or fixed charge, and the layer was put at the interface by hand. The potentials have no explicit long-range electrostatics. PET-MAD's energies favour large dipoles more than r²SCAN's do, so it probably exaggerates differences between layers. The slab's free faces can set its gap. The melt's height is fixed by an assumed volume for each oxide, which the added thickness mostly repeats.", "note": "This is one small glass. Its step scatters from glass to glass by 0.6 to 1.2 V, depending on the layer, so only the mean of many is a prediction. A state's shares are as the DFT code divides it among the atoms, and another division would give other shares.", "zero_of_the_shifts": "The blank only adds HfO₂ to HfO₂, which should shift nothing, yet its vacuum step lies 0.26 ± 0.05 V from that of the stack with no layer, for an unknown cause. So the zero of these shifts is unsure by about that much, and those from the blank were mostly more negative than the measured ones. This layer's mean shift is negative from the blank and positive from the stack with no layer, so the calculation doesn't show which way it moves a threshold.", "threshold_shift_of_all_cells_V": {"mean": -0.108, "standard_error": 0.071, "cells": 127, "mean_from_the_stack_with_no_layer": 0.156}, "r2SCAN": {"vacuum_step_hafnia_less_silica_eV": -1.174, "slab_gap_eV": 4.246, "highest_filled_state_shares": {"Si": 0.02, "O": 0.96, "Hf": 0.01, "Sc": 0.01, "Al": 0.01}, "lowest_empty_state_shares": {"Si": 0.0, "O": 0.4, "Hf": 0.6, "Sc": 0.0, "Al": 0.0}, "threshold_shift_V": -0.847, "largest_force_left_eV_per_angstrom": 0.096, "dopants": {"Al": {"effective_coordination_number": 4.14, "oxygen_bond_angstrom": 1.798, "share_of_its_oxygens_on_Si": 0.13, "share_of_its_oxygens_on_Hf": 0.8}, "Sc": {"effective_coordination_number": 4.55, "oxygen_bond_angstrom": 2.053, "share_of_its_oxygens_on_Si": 0.36, "share_of_its_oxygens_on_Hf": 0.5}}, "Si_O_Si_bridges": 42, "oxygens_on_one_Si": 11, "O_O_bonds": 0}, "structure_from_the_learned_potentials": {"cell_angstrom": [10.5, 10.5, 29.0], "elements": "Si O O Si O O Si O O O O O O O O O O O Si Si O Si O O O O Si Si O O Si O O Si Si O Si O Si Si O O O O Si Si O O O O O O O Si Si O O O Si Si Si O O Si O O O Si O O O Si O Hf Hf O Hf O O O Hf O O Hf O O O O O O Hf Hf Hf O O O O Hf O Hf Hf O O Hf Hf O O Hf O Hf Hf O Hf O Hf O Hf O O O O O Hf O O Hf O O O Hf O O O O O O O O O O O Hf O Hf O Sc O O O Al O O Sc Sc Al Sc O O Al O O O O Al", "tags": "11011001011100100110111101100100010001010000011110010010001101101000101011122212211221222112121122221112122112222112111122112212112121122122111211111111111111111111", "positions_angstrom": [[5.884, 10.165, 10.802], [3.429, 6.639, 9.984], [6.627, 9.704, 5.575], [8.482, 0.837, 10.836], [7.732, 6.335, 12.408], [6.718, 4.893, 7.769], [4.509, 2.993, 8.482], [5.852, 3.004, 9.372], [7.6, 8.615, 7.867], [0.477, 9.436, 15.135], [5.908, 5.949, 10.426], [6.684, 8.812, 10.403], [5.556, 5.339, 5.432], [1.045, 4.351, 6.093], [4.429, 10.051, 10.084], [8.348, 3.036, 8.432], [1.243, 9.675, 5.706], [7.891, 4.557, 10.286], [2.452, 3.895, 12.09], [0.204, 8.68, 6.482], [4.644, 7.212, 12.221], [9.818, 9.964, 14.14], [2.748, 9.672, 12.775], [1.155, 9.011, 10.616], [4.457, 6.346, 7.551], [8.196, 0.638, 12.372], [4.456, 6.084, 11.135], [7.862, 9.688, 6.652], [9.864, 2.401, 6.395], [3.856, 4.64, 11.656], [4.021, 10.445, 8.592], [7.293, 3.114, 5.984], [2.915, 6.08, 5.459], [0.62, 2.304, 9.854], [3.371, 5.82, 8.614], [4.822, 3.277, 6.903], [7.117, 3.914, 9.013], [6.961, 0.789, 10.199], [1.555, 5.878, 6.348], [7.491, 6.023, 10.878], [3.652, 4.265, 9.032], [3.831, 10.454, 5.471], [1.917, 5.953, 7.929], [3.85, 1.557, 8.681], [6.113, 4.17, 6.43], [1.344, 9.148, 12.252], [8.388, 7.066, 9.904], [1.112, 7.629, 12.729], [5.603, 10.207, 12.375], [1.891, 1.73, 6.324], [5.171, 9.845, 7.61], [1.558, 3.059, 10.95], [8.015, 0.734, 7.14], [0.844, 2.901, 6.829], [1.623, 6.435, 13.676], [9.223, 9.119, 5.974], [2.683, 10.059, 7.756], [0.941, 3.118, 8.442], [0.348, 9.754, 9.478], [7.939, 8.529, 9.456], [2.395, 0.167, 6.269], [2.945, 0.684, 16.194], [0.593, 6.239, 14.853], [8.362, 2.306, 6.961], [0.918, 0.756, 9.4], [4.749, 7.971, 5.552], [0.517, 7.113, 6.091], [4.431, 6.442, 5.937], [9.128, 9.83, 9.91], [0.293, 8.938, 8.089], [9.591, 1.976, 10.484], [5.069, 9.499, 6.011], [10.423, 0.324, 20.0], [6.515, 1.953, 19.515], [0.912, 0.147, 16.588], [3.667, 9.047, 21.749], [4.784, 7.299, 22.038], [6.149, 0.296, 23.51], [3.138, 6.765, 14.304], [3.665, 5.552, 21.749], [4.782, 0.298, 22.035], [0.366, 6.01, 17.567], [0.747, 1.803, 15.316], [7.448, 9.041, 23.138], [3.667, 2.05, 21.747], [10.175, 7.304, 19.872], [8.917, 5.545, 21.749], [6.193, 2.042, 21.551], [8.592, 0.292, 23.56], [7.376, 0.223, 19.265], [6.212, 9.101, 19.431], [2.199, 9.046, 23.142], [1.014, 5.663, 19.419], [3.343, 3.799, 23.561], [10.268, 1.619, 17.566], [5.073, 3.729, 19.874], [8.592, 3.79, 23.559], [4.782, 3.8, 22.035], [8.597, 7.293, 23.566], [7.444, 2.041, 23.136], [6.986, 10.365, 13.898], [8.383, 5.505, 18.27], [7.527, 7.909, 18.69], [2.196, 2.048, 23.137], [0.797, 9.005, 19.455], [0.9, 3.798, 23.511], [8.919, 9.041, 21.749], [9.155, 7.31, 17.684], [6.028, 4.62, 17.728], [10.036, 7.293, 22.041], [10.032, 3.793, 22.036], [0.948, 9.036, 21.558], [7.447, 5.542, 23.138], [2.744, 4.901, 19.213], [3.823, 0.479, 18.083], [3.348, 7.3, 23.568], [0.802, 2.023, 19.294], [4.844, 0.401, 19.91], [7.628, 2.736, 16.28], [2.134, 4.188, 16.106], [6.195, 9.039, 21.554], [6.155, 7.293, 23.512], [4.027, 3.98, 18.1], [9.676, 4.022, 15.903], [6.15, 3.796, 23.51], [2.196, 5.548, 23.141], [4.499, 3.393, 15.873], [0.943, 2.042, 21.553], [4.576, 9.037, 18.057], [2.61, 2.497, 15.16], [6.194, 5.543, 21.553], [10.305, 9.053, 17.702], [0.945, 5.542, 21.556], [0.105, 3.813, 19.796], [2.733, 2.285, 18.547], [3.343, 0.299, 23.56], [8.916, 2.041, 21.746], [6.027, 8.624, 14.426], [0.905, 7.292, 23.516], [0.901, 0.298, 23.511], [5.343, 1.884, 17.763], [6.824, 5.176, 19.456], [5.075, 7.219, 19.863], [10.033, 0.292, 22.036], [7.71, 3.478, 19.789], [4.375, 5.546, 15.433], [8.562, 8.941, 13.968], [1.941, 10.362, 18.44], [0.112, 10.133, 12.713], [0.57, 5.055, 16.081], [5.872, 0.998, 15.002], [6.291, 5.608, 15.046], [7.737, 4.838, 16.414], [7.439, 7.135, 14.204], [5.95, 2.301, 16.104], [4.236, 8.577, 13.436], [2.831, 2.834, 13.253], [3.997, 6.115, 17.284], [3.876, 7.372, 18.528], [8.99, 0.711, 14.918], [8.468, 6.794, 15.94], [2.243, 7.582, 19.184], [1.573, 5.087, 12.733], [9.417, 2.26, 15.956]]}, "structure_after_r2SCAN": {"cell_angstrom": [10.5, 10.5, 29.0], "elements": "Si O O Si O O Si O O O O O O O O O O O Si Si O Si O O O O Si Si O O Si O O Si Si O Si O Si Si O O O O Si Si O O O O O O O Si Si O O O Si Si Si O O Si O O O Si O O O Si O Hf Hf O Hf O O O Hf O O Hf O O O O O O Hf Hf Hf O O O O Hf O Hf Hf O O Hf Hf O O Hf O Hf Hf O Hf O Hf O Hf O O O O O Hf O O Hf O O O Hf O O O O O O O O O O O Hf O Hf O Sc O O O Al O O Sc Sc Al Sc O O Al O O O O Al", "tags": "11011001011100100110111101100100010001010000011110010010001101101000101011122212211221222112121122221112122112222112111122112212112121122122111211111111111111111111", "positions_angstrom": [[5.844, 10.115, 10.812], [3.431, 6.603, 10.01], [6.627, 9.704, 5.575], [8.439, 0.796, 10.858], [7.697, 6.256, 12.422], [6.718, 4.893, 7.769], [4.509, 2.993, 8.482], [5.856, 2.998, 9.366], [7.6, 8.615, 7.867], [0.384, 9.232, 15.15], [5.894, 5.88, 10.421], [6.634, 8.771, 10.374], [5.556, 5.339, 5.432], [1.045, 4.351, 6.093], [4.392, 10.032, 10.085], [8.348, 3.036, 8.432], [1.243, 9.675, 5.706], [7.903, 4.535, 10.286], [2.425, 3.809, 12.09], [0.204, 8.68, 6.482], [4.666, 7.064, 12.281], [9.742, 9.793, 14.153], [2.707, 9.546, 12.781], [1.101, 8.963, 10.632], [4.457, 6.346, 7.551], [8.159, 0.541, 12.388], [4.444, 5.99, 11.145], [7.862, 9.688, 6.652], [9.864, 2.401, 6.395], [3.834, 4.542, 11.653], [4.021, 10.445, 8.592], [7.293, 3.114, 5.984], [2.915, 6.08, 5.459], [0.586, 2.27, 9.841], [3.371, 5.82, 8.614], [4.822, 3.277, 6.903], [7.117, 3.914, 9.013], [6.916, 0.754, 10.227], [1.555, 5.878, 6.348], [7.475, 5.984, 10.886], [3.652, 4.265, 9.032], [3.831, 10.454, 5.471], [1.917, 5.953, 7.929], [3.85, 1.557, 8.681], [6.113, 4.17, 6.43], [1.288, 9.043, 12.272], [8.362, 7.044, 9.92], [1.04, 7.526, 12.748], [5.559, 10.088, 12.383], [1.891, 1.73, 6.324], [5.171, 9.845, 7.61], [1.54, 2.981, 10.947], [8.015, 0.734, 7.14], [0.844, 2.901, 6.829], [1.551, 6.318, 13.684], [9.223, 9.119, 5.974], [2.683, 10.059, 7.756], [0.941, 3.118, 8.442], [0.311, 9.723, 9.492], [7.908, 8.499, 9.456], [2.395, 0.167, 6.269], [2.847, 0.475, 16.22], [0.52, 6.052, 14.85], [8.362, 2.306, 6.961], [0.882, 0.723, 9.382], [4.749, 7.971, 5.552], [0.517, 7.113, 6.091], [4.431, 6.442, 5.937], [9.092, 9.79, 9.916], [0.293, 8.938, 8.089], [9.56, 1.922, 10.49], [5.069, 9.499, 6.011], [10.314, 0.061, 20.024], [6.403, 1.714, 19.54], [0.818, -0.074, 16.612], [3.568, 8.776, 21.773], [4.685, 7.028, 22.062], [6.05, 0.025, 23.534], [3.061, 6.638, 14.316], [3.566, 5.281, 21.774], [4.683, 0.027, 22.059], [0.264, 5.752, 17.583], [0.66, 1.592, 15.332], [7.349, 8.77, 23.163], [3.568, 1.779, 21.772], [10.077, 7.046, 19.889], [8.818, 5.274, 21.774], [6.094, 1.771, 21.576], [8.493, 0.021, 23.585], [7.243, -0.025, 19.288], [6.097, 8.851, 19.451], [2.1, 8.775, 23.167], [0.912, 5.405, 19.439], [3.244, 3.528, 23.586], [10.175, 1.402, 17.582], [4.963, 3.471, 19.895], [8.493, 3.519, 23.584], [4.682, 3.529, 22.06], [8.498, 7.022, 23.591], [7.345, 1.77, 23.16], [6.926, 10.229, 13.904], [8.275, 5.268, 18.292], [7.428, 7.677, 18.731], [2.097, 1.777, 23.162], [0.7, 8.756, 19.475], [0.801, 3.527, 23.536], [8.819, 8.77, 21.773], [9.061, 7.073, 17.727], [5.932, 4.375, 17.75], [9.937, 7.022, 22.065], [9.933, 3.522, 22.06], [0.848, 8.766, 21.583], [7.348, 5.271, 23.163], [2.663, 4.705, 19.202], [3.721, 0.238, 18.102], [3.249, 7.029, 23.593], [0.708, 1.752, 19.323], [4.724, 0.149, 19.932], [7.536, 2.521, 16.333], [2.024, 3.972, 16.076], [6.096, 8.768, 21.579], [6.056, 7.022, 23.536], [3.934, 3.742, 18.114], [9.573, 3.82, 15.888], [6.051, 3.525, 23.534], [2.097, 5.277, 23.166], [4.4, 3.182, 15.902], [0.844, 1.771, 21.578], [4.453, 8.781, 18.081], [2.515, 2.288, 15.157], [6.095, 5.272, 21.578], [10.225, 8.805, 17.72], [0.846, 5.271, 21.58], [0.029, 3.546, 19.817], [2.632, 2.06, 18.574], [3.243, 0.028, 23.584], [8.817, 1.77, 21.77], [5.963, 8.493, 14.453], [0.806, 7.022, 23.541], [0.802, 0.027, 23.535], [5.23, 1.648, 17.78], [6.718, 4.933, 19.481], [4.977, 6.942, 19.878], [9.933, 0.021, 22.061], [7.596, 3.232, 19.824], [4.271, 5.33, 15.422], [8.488, 8.78, 13.945], [1.835, 10.149, 18.48], [0.062, 10.02, 12.754], [0.468, 4.854, 16.065], [5.785, 0.817, 15.021], [6.187, 5.434, 15.06], [7.626, 4.632, 16.427], [7.342, 6.984, 14.24], [5.855, 2.096, 16.143], [4.174, 8.428, 13.474], [2.774, 2.756, 13.273], [3.91, 5.887, 17.276], [3.77, 7.105, 18.553], [8.9, 0.522, 14.949], [8.375, 6.593, 15.973], [2.143, 7.337, 19.209], [1.537, 5.007, 12.695], [9.331, 2.059, 15.984]]}, "run_times": ["melt and quench of 2 cells with the learned potential PET-MAD, 64 runs (164 atoms): 2,060 to 5,225 s each on 4 vCPUs (AMD EPYC, Intel Xeon).", "r²SCAN relaxation, 128 runs (164 atoms): 98 to 963 s each on 16 vCPUs (AMD EPYC, Intel Xeon).", "HSE06 single point, 4 runs (164 atoms): 377 to 1,376 s each on 16 vCPUs (AMD EPYC, Intel Xeon)."]}